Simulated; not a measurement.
{"material": "amorphous Si₀.₆Ti₀.₄O₂ on AlGaAs₂", "family": "amorphous insulators on silicon, germanium and other cubic channels", "design": {"channel": "AlGaAs2", "host": "Si", "guest": "Ti", "share": 0.4, "nitrogen": 0}, "what": "one periodic stack of amorphous Si₀.₆Ti₀.₄O₂ and AlGaAs₂(001), with two interfaces", "formula": "Al24Ga24Ti19As40O106Si28", "method": "A stack is periodic, with two abrupt interfaces on AlGaAs₂(001), and has no native oxide, interlayer, hydrogen or fixed charge. Both of the channel's faces end in Al and Ga. The insulator has just enough extra anions to take the electrons of the faces' cut bonds. The channel is an unstrained, ordered cell of eight atoms, and not a random alloy. The insulator was melted and quenched between the faces by the learned potential PET-MAD, with every mass set to 25 u, under restraints that keep the channel whole, its back bonds free of anions, the anions apart and the film unpolarised. Then r²SCAN relaxed it for up to about eight steps at one k-point, with the channel's inner planes held, and lined up the two sides by the potentials at their atoms. The insulator's edges are medians over 6 cells of the glass alone, which PET-MAD quenched and r²SCAN relaxed. They are from PBE0 with 1/ε∞ of exact exchange, in one snapshot of PET-MAD's zero-point and 300 K vibrations. The channel's edges are HSE06's at r²SCAN's lattice, with the valence edge raised as spin–orbit coupling raises r²SCAN's. The code is our DFT code, but for the channel's lattice and spin–orbit shift and the glass's ε∞, which are VASP's.", "check_against_measurements": {"summary": "This method failed its check, against internal photoemission from one group on 12 channels and photoemission from seven groups on silicon. Between channels, a change in the insulator's conduction edge over the channel's valence edge was 0.68 eV off (root mean square), where 0.5 was allowed and predicting no change gives 0.70. A change of insulator was 0.69 eV off for electrons, against 0.64, and 0.87 for holes, against 0.92. Without silica, both were about twice as far off as predicting no change. Against internal photoemission, the conduction edges of insulators other than silica lay 0.5 eV too low on silicon, on average, and 0.5 eV too high on germanium. Barriers for holes were 0.7 eV too high on average, and Al₂O₃'s and HfO₂'s on silicon 0.9 to 2.3 eV too high. Nine of the alloy channels weren't compared, SiGe among them. The channel's gap, which the barrier for electrons subtracts, is unchecked, as are the density, the permittivity and the bonds.", "properties": {}}, "caveats": ["The potential feels no long-range field, and it sets where the ions near the interface end up, and so the interface's dipole. Melting eight pairs again in r²SCAN moved their mean barriers by up to 0.7 eV, and the standard errors leave that out.", "A stack has a gap if r²SCAN gives it over 0.3 eV at its one k-point. The others are averaged in, and the mean is unsound if they are the majority.", "By our own rule, a cell is partly crystallised if its cations' strongest Bragg peak is over half a perfect crystal's. Glassy ones have 0.15 to 0.4 of it, and some lie between.", "The hybrid's gaps of these glasses can miss those of real films by about 2 eV either way. Silica's is 9.9 eV against a measured 8.9 (Afanas'ev and Stesmans, 2000)."], "this_stack": {"electron_barrier_ev": null, "hole_barrier_ev": null, "r2scan_gap_at_one_k_point_ev": 0.117}, "mean_of_all_stacks": {"electron_barrier_ev": null, "hole_barrier_ev": null, "percent_with_a_gap": 40.0}, "partly_crystallised": false, "strongest_bragg_peak_of_the_cations": 0.178, "mean_atom_of_the_channel_faces": {"bonds_to_insulator_anions": 1.875, "bonds_to_insulator_cations": 0.0, "bonds_along_the_face": 0.0, "share_with_under_four_bonds": 0.188}, "largest_force_left_ev_angstrom": 0.058, "quench_ps": 13.8, "structure_from_learned_potential": {"lattice_angstrom": [[11.347, 0.0, 0.0], [0.0, 11.347, 0.0], [0.0, 0.0, 33.306]], "sites_fractional": [["Al", 0.0162, 0.9833, 0.4155], ["Ga", 0.2115, 0.2074, 0.4247], ["Al", 0.0377, 0.5593, 0.4312], ["Ga", 0.2543, 0.7428, 0.4111], ["Al", 0.4613, 0.9274, 0.4327], ["Ga", 0.7509, 0.2544, 0.4129], ["Al", 0.5274, 0.5252, 0.4448], ["Ga", 0.7512, 0.7438, 0.421], ["As", 0.1157, 0.3767, 0.3896], ["As", 0.3821, 0.1149, 0.3908], ["As", 0.1298, 0.871, 0.3707], ["As", 0.3934, 0.6062, 0.3829], ["As", 0.6144, 0.3877, 0.3837], ["As", 0.8791, 0.1171, 0.3804], ["As", 0.6219, 0.8769, 0.3834], ["As", 0.8834, 0.6226, 0.3826], ["Al", 0.0023, 0.2545, 0.3412], ["Ga", 0.2596, 0.0077, 0.3399], ["Al", 0.9959, 0.7471, 0.3374], ["Ga", 0.2521, 0.4944, 0.3435], ["Al", 0.4964, 0.2494, 0.3434], ["Ga", 0.7461, 0.9983, 0.3395], ["Al", 0.4994, 0.7448, 0.341], ["Ga", 0.7484, 0.4985, 0.3406], ["As", 0.1246, 0.125, 0.2981], ["As", 0.3754, 0.375, 0.2981], ["As", 0.1246, 0.625, 0.2981], ["As", 0.3754, 0.875, 0.2981], ["As", 0.6246, 0.125, 0.2981], ["As", 0.8754, 0.375, 0.2981], ["As", 0.6246, 0.625, 0.2981], ["As", 0.8754, 0.875, 0.2981], ["Al", 0.0, 0.0, 0.2555], ["Ga", 0.25, 0.25, 0.2555], ["Al", 0.0, 0.5, 0.2555], ["Ga", 0.25, 0.75, 0.2555], ["Al", 0.5, 0.0, 0.2555], ["Ga", 0.75, 0.25, 0.2555], ["Al", 0.5, 0.5, 0.2555], ["Ga", 0.75, 0.75, 0.2555], ["As", 0.1246, 0.375, 0.2129], ["As", 0.3754, 0.125, 0.2129], ["As", 0.1246, 0.875, 0.2129], ["As", 0.3754, 0.625, 0.2129], ["As", 0.6246, 0.375, 0.2129], ["As", 0.8754, 0.125, 0.2129], ["As", 0.6246, 0.875, 0.2129], ["As", 0.8754, 0.625, 0.2129], ["Al", 0.0, 0.25, 0.1703], ["Ga", 0.25, 0.0, 0.1703], ["Al", 0.0, 0.75, 0.1703], ["Ga", 0.25, 0.5, 0.1703], ["Al", 0.5, 0.25, 0.1703], ["Ga", 0.75, 0.0, 0.1703], ["Al", 0.5, 0.75, 0.1703], ["Ga", 0.75, 0.5, 0.1703], ["As", 0.1246, 0.125, 0.1278], ["As", 0.3754, 0.375, 0.1278], ["As", 0.1246, 0.625, 0.1278], ["As", 0.3754, 0.875, 0.1278], ["As", 0.6246, 0.125, 0.1278], ["As", 0.8754, 0.375, 0.1278], ["As", 0.6246, 0.625, 0.1278], ["As", 0.8754, 0.875, 0.1278], ["Al", 0.9974, 0.0027, 0.0824], ["Ga", 0.2559, 0.2422, 0.0886], ["Al", 0.9985, 0.5034, 0.0859], ["Ga", 0.2508, 0.7446, 0.0831], ["Al", 0.5059, 0.998, 0.0839], ["Ga", 0.7487, 0.2491, 0.081], ["Al", 0.5081, 0.501, 0.0832], ["Ga", 0.7462, 0.7486, 0.0835], ["As", 0.1275, 0.366, 0.0516], ["As", 0.3839, 0.1356, 0.043], ["As", 0.1102, 0.8619, 0.0405], ["As", 0.392, 0.6296, 0.0402], ["As", 0.6257, 0.3793, 0.0352], ["As", 0.8774, 0.1302, 0.0361], ["As", 0.6224, 0.8695, 0.0399], ["As", 0.8773, 0.6275, 0.0414], ["Al", 0.0045, 0.2766, 0.9994], ["Ga", 0.2719, 0.9739, 0.0165], ["Al", 0.964, 0.7616, 0.9894], ["Ga", 0.2732, 0.4726, 0.0134], ["Al", 0.4733, 0.2779, 0.9918], ["Ga", 0.767, 0.9728, 0.9975], ["Al", 0.4717, 0.7883, 0.9901], ["Ga", 0.7834, 0.488, 0.9943], ["O", 0.2563, 0.6801, 0.523], ["O", 0.0927, 0.7137, 0.5918], ["O", 0.5542, 0.2117, 0.9558], ["O", 0.6084, 0.9324, 0.8389], ["O", 0.4737, 0.1586, 0.7642], ["Ti", 0.9354, 0.7229, 0.574], ["O", 0.5236, 0.873, 0.5778], ["O", 0.8811, 0.7002, 0.6247], ["O", 0.2479, 0.5717, 0.6167], ["O", 0.4336, 0.895, 0.7892], ["O", 0.6545, 0.2727, 0.5347], ["O", 0.9801, 0.4451, 0.6299], ["O", 0.1154, 0.6491, 0.6791], ["O", 0.5351, 0.8827, 0.4772], ["O", 0.2925, 0.1787, 0.9041], ["O", 0.9349, 0.4064, 0.9784], ["O", 0.4484, 0.2595, 0.6842], ["O", 0.4449, 0.6714, 0.5985], ["O", 0.0004, 0.3628, 0.5109], ["Ti", 0.2582, 0.1437, 0.5878], ["O", 0.7637, 0.7979, 0.4793], ["Si", 0.0952, 0.0694, 0.7989], ["O", 0.879, 0.3737, 0.7257], ["O", 0.58, 0.4119, 0.4753], ["O", 0.9924, 0.6636, 0.9503], ["O", 0.7368, 0.4591, 0.8681], ["Ti", 0.3067, 0.937, 0.6738], ["Si", 0.3246, 0.469, 0.7614], ["Si", 0.4002, 0.9322, 0.5907], ["Si", 0.7446, 0.5735, 0.898], ["O", 0.8693, 0.6299, 0.8826], ["O", 0.1436, 0.8828, 0.6574], ["O", 0.2528, 0.9515, 0.897], ["O", 0.2344, 0.4606, 0.4951], ["O", 0.3297, 0.775, 0.6701], ["Si", 0.8422, 0.4019, 0.6323], ["Si", 0.5634, 0.7361, 0.5844], ["Ti", 0.7574, 0.1696, 0.847], ["O", 0.8982, 0.2465, 0.8534], ["O", 0.7629, 0.5152, 0.6456], ["Si", 0.4373, 0.4615, 0.8686], ["O", 0.4167, 0.5829, 0.8919], ["O", 0.1617, 0.5489, 0.984], ["O", 0.2747, 0.5332, 0.8034], ["O", 0.0017, 0.9916, 0.6032], ["O", 0.7802, 0.0505, 0.8105], ["O", 0.3425, 0.2665, 0.6015], ["O", 0.7264, 0.8286, 0.7795], ["O", 0.4151, 0.9798, 0.6366], ["O", 0.2673, 0.342, 0.7775], ["O", 0.1971, 0.8434, 0.8245], ["Si", 0.6231, 0.3924, 0.8511], ["Ti", 0.2043, 0.7255, 0.6432], ["O", 0.1457, 0.739, 0.751], ["O", 0.6639, 0.2821, 0.8239], ["Si", 0.5962, 0.0986, 0.9309], ["O", 0.8034, 0.9815, 0.651], ["O", 0.8755, 0.8885, 0.719], ["O", 0.8453, 0.6019, 0.7542], ["O", 0.1355, 0.4171, 0.9179], ["O", 0.7661, 0.2685, 0.466], ["O", 0.1497, 0.6534, 0.4374], ["O", 0.5314, 0.3693, 0.8893], ["O", 0.191, 0.939, 0.5153], ["O", 0.6108, 0.6929, 0.5412], ["O", 0.2061, 0.2242, 0.4818], ["Ti", 0.0849, 0.5182, 0.5979], ["Si", 0.4711, 0.9038, 0.8362], ["O", 0.4744, 0.0321, 0.9163], ["Ti", 0.4699, 0.3015, 0.6331], ["O", 0.3344, 0.9949, 0.7208], ["O", 0.776, 0.1185, 0.5779], ["O", 0.149, 0.4078, 0.5712], ["O", 0.3172, 0.388, 0.8606], ["O", 0.6596, 0.7154, 0.6185], ["O", 0.0509, 0.5195, 0.742], ["O", 0.3302, 0.8605, 0.4364], ["O", 0.459, 0.4594, 0.6269], ["Ti", 0.5104, 0.2869, 0.7342], ["O", 0.9896, 0.7469, 0.8085], ["Ti", 0.9338, 0.7592, 0.8609], ["Si", 0.9194, 0.4828, 0.5129], ["Si", 0.9196, 0.4791, 0.7557], ["O", 0.1141, 0.2258, 0.9659], ["O", 0.3635, 0.8904, 0.9852], ["Si", 0.152, 0.9156, 0.8652], ["O", 0.0561, 0.8311, 0.8862], ["O", 0.9641, 0.0272, 0.5089], ["O", 0.0902, 0.0346, 0.8465], ["Si", 0.1004, 0.8176, 0.7889], ["Ti", 0.1171, 0.0737, 0.5012], ["O", 0.3971, 0.0293, 0.8453], ["O", 0.0158, 0.7816, 0.5244], ["Ti", 0.6077, 0.7506, 0.49], ["O", 0.5231, 0.4757, 0.8283], ["Ti", 0.1547, 0.3385, 0.5183], ["O", 0.9532, 0.5596, 0.5555], ["O", 0.9541, 0.5559, 0.4742], ["O", 0.8189, 0.288, 0.6602], ["O", 0.4485, 0.7958, 0.8666], ["Ti", 0.8037, 0.7542, 0.7396], ["O", 0.0591, 0.9496, 0.7736], ["O", 0.1073, 0.3558, 0.8361], ["O", 0.1965, 0.0832, 0.636], ["O", 0.7426, 0.5393, 0.9445], ["O", 0.7366, 0.7094, 0.6917], ["O", 0.603, 0.2437, 0.6109], ["Si", 0.2334, 0.4014, 0.8216], ["Si", 0.1441, 0.6153, 0.7263], ["O", 0.6271, 0.6486, 0.4455], ["O", 0.8199, 0.1285, 0.7163], ["Ti", 0.9073, 0.8777, 0.4978], ["Si", 0.3824, 0.5449, 0.5988], ["Si", 0.7345, 0.9167, 0.8186], ["O", 0.8358, 0.8563, 0.5627], ["O", 0.8786, 0.8774, 0.9777], ["Si", 0.6919, 0.3531, 0.4961], ["O", 0.8025, 0.3522, 0.5886], ["O", 0.2826, 0.8452, 0.5877], ["Si", 0.8708, 0.0113, 0.6944], ["Si", 0.3286, 0.559, 0.5108], ["O", 0.9217, 0.4114, 0.7982], ["O", 0.8194, 0.8617, 0.8526], ["O", 0.3411, 0.3536, 0.9747], ["O", 0.4303, 0.5952, 0.48], ["O", 0.7811, 0.4559, 0.513], ["Ti", 0.3719, 0.0395, 0.7739], ["Ti", 0.2225, 0.2948, 0.9356], ["O", 0.003, 0.0527, 0.6807], ["O", 0.6371, 0.6618, 0.8852], ["Si", 0.5032, 0.6982, 0.898], ["O", 0.2695, 0.547, 0.7251], ["O", 0.5047, 0.7343, 0.9439], ["O", 0.0174, 0.1869, 0.7903], ["Si", 0.7971, 0.2691, 0.7082], ["O", 0.9461, 0.882, 0.4466], ["Si", 0.7588, 0.6588, 0.6473], ["Si", 0.9851, 0.2994, 0.8197], ["Si", 0.0786, 0.0048, 0.6439], ["O", 0.4559, 0.4343, 0.7471], ["O", 0.6735, 0.0081, 0.9554], ["Ti", 0.0469, 0.5162, 0.9523], ["Ti", 0.8397, 0.9875, 0.5983], ["Si", 0.7089, 0.2468, 0.5783], ["O", 0.1082, 0.0768, 0.4433], ["O", 0.1477, 0.1764, 0.5494], ["O", 0.23, 0.0976, 0.7866], ["O", 0.3658, 0.0471, 0.5642], ["O", 0.677, 0.1374, 0.8915], ["O", 0.3779, 0.5013, 0.5527], ["Si", 0.3532, 0.0544, 0.8927], ["O", 0.6642, 0.2952, 0.7222], ["Ti", 0.1803, 0.8007, 0.5437]]}, "structure_after_r2scan": {"lattice_angstrom": [[11.347, 0.0, 0.0], [0.0, 11.347, 0.0], [0.0, 0.0, 33.306]], "sites_fractional": [["Al", 0.0161, 0.9891, 0.417], ["Ga", 0.2082, 0.2185, 0.4253], ["Al", 0.0314, 0.5677, 0.4336], ["Ga", 0.2516, 0.748, 0.4154], ["Al", 0.4536, 0.9393, 0.4339], ["Ga", 0.7499, 0.2638, 0.4146], ["Al", 0.5137, 0.5473, 0.4479], ["Ga", 0.7223, 0.7289, 0.4084], ["As", 0.112, 0.3833, 0.3905], ["As", 0.3775, 0.1201, 0.3921], ["As", 0.1282, 0.8715, 0.3731], ["As", 0.3901, 0.6122, 0.3853], ["As", 0.611, 0.3909, 0.3843], ["As", 0.8759, 0.1217, 0.3828], ["As", 0.6109, 0.8854, 0.3818], ["As", 0.8798, 0.6186, 0.3817], ["Al", 0.0019, 0.2555, 0.3416], ["Ga", 0.2576, 0.0071, 0.3403], ["Al", 0.9958, 0.7479, 0.3376], ["Ga", 0.2521, 0.4958, 0.3437], ["Al", 0.4979, 0.2499, 0.3432], ["Ga", 0.7485, 0.0008, 0.3392], ["Al", 0.4955, 0.744, 0.3401], ["Ga", 0.7453, 0.4928, 0.3392], ["As", 0.1246, 0.125, 0.2981], ["As", 0.3754, 0.375, 0.2981], ["As", 0.1246, 0.625, 0.2981], ["As", 0.3754, 0.875, 0.2981], ["As", 0.6246, 0.125, 0.2981], ["As", 0.8754, 0.375, 0.2981], ["As", 0.6246, 0.625, 0.2981], ["As", 0.8754, 0.875, 0.2981], ["Al", 0.0, 0.0, 0.2555], ["Ga", 0.25, 0.25, 0.2555], ["Al", 0.0, 0.5, 0.2555], ["Ga", 0.25, 0.75, 0.2555], ["Al", 0.5, 0.0, 0.2555], ["Ga", 0.75, 0.25, 0.2555], ["Al", 0.5, 0.5, 0.2555], ["Ga", 0.75, 0.75, 0.2555], ["As", 0.1246, 0.375, 0.2129], ["As", 0.3754, 0.125, 0.2129], ["As", 0.1246, 0.875, 0.2129], ["As", 0.3754, 0.625, 0.2129], ["As", 0.6246, 0.375, 0.2129], ["As", 0.8754, 0.125, 0.2129], ["As", 0.6246, 0.875, 0.2129], ["As", 0.8754, 0.625, 0.2129], ["Al", 0.0, 0.25, 0.1703], ["Ga", 0.25, 0.0, 0.1703], ["Al", 0.0, 0.75, 0.1703], ["Ga", 0.25, 0.5, 0.1703], ["Al", 0.5, 0.25, 0.1703], ["Ga", 0.75, 0.0, 0.1703], ["Al", 0.5, 0.75, 0.1703], ["Ga", 0.75, 0.5, 0.1703], ["As", 0.1246, 0.125, 0.1278], ["As", 0.3754, 0.375, 0.1278], ["As", 0.1246, 0.625, 0.1278], ["As", 0.3754, 0.875, 0.1278], ["As", 0.6246, 0.125, 0.1278], ["As", 0.8754, 0.375, 0.1278], ["As", 0.6246, 0.625, 0.1278], ["As", 0.8754, 0.875, 0.1278], ["Al", 0.9968, 0.0029, 0.0831], ["Ga", 0.2555, 0.2425, 0.0894], ["Al", 0.9975, 0.5045, 0.0864], ["Ga", 0.2498, 0.7461, 0.0839], ["Al", 0.5055, 0.9977, 0.0841], ["Ga", 0.7479, 0.2496, 0.0824], ["Al", 0.5075, 0.501, 0.0842], ["Ga", 0.7468, 0.7487, 0.0844], ["As", 0.1247, 0.3651, 0.0532], ["As", 0.3821, 0.1366, 0.044], ["As", 0.1081, 0.8611, 0.0413], ["As", 0.3904, 0.631, 0.042], ["As", 0.6247, 0.3787, 0.0373], ["As", 0.8759, 0.1312, 0.0378], ["As", 0.6217, 0.8672, 0.041], ["As", 0.8774, 0.6289, 0.0421], ["Al", 0.0012, 0.2779, 0.0016], ["Ga", 0.2666, 0.9779, 0.0182], ["Al", 0.9661, 0.7634, 0.9908], ["Ga", 0.2676, 0.4765, 0.0165], ["Al", 0.4697, 0.2802, 0.9951], ["Ga", 0.7675, 0.973, 0.0006], ["Al", 0.4681, 0.7864, 0.9933], ["Ga", 0.7795, 0.4878, 0.9974], ["O", 0.2429, 0.6975, 0.5276], ["O", 0.0779, 0.7295, 0.5979], ["O", 0.5534, 0.2149, 0.9596], ["O", 0.5932, 0.9402, 0.8385], ["O", 0.4625, 0.1665, 0.7657], ["Ti", 0.9223, 0.7424, 0.5789], ["O", 0.5146, 0.8893, 0.5793], ["O", 0.8669, 0.7065, 0.6291], ["O", 0.228, 0.5862, 0.6217], ["O", 0.4124, 0.9042, 0.7924], ["O", 0.6415, 0.2927, 0.5348], ["O", 0.9612, 0.4609, 0.6331], ["O", 0.0946, 0.6636, 0.6903], ["O", 0.5367, 0.9071, 0.4778], ["O", 0.2962, 0.1855, 0.9095], ["O", 0.9313, 0.408, 0.9809], ["O", 0.4469, 0.2766, 0.6875], ["O", 0.4254, 0.6923, 0.6011], ["O", 0.9823, 0.3768, 0.5151], ["Ti", 0.2483, 0.1616, 0.5917], ["O", 0.7618, 0.8325, 0.4964], ["Si", 0.0869, 0.0793, 0.8064], ["O", 0.8777, 0.3927, 0.7264], ["O", 0.5702, 0.4298, 0.4753], ["O", 0.991, 0.6691, 0.9498], ["O", 0.7244, 0.4562, 0.8729], ["Ti", 0.2934, 0.946, 0.6735], ["Si", 0.3149, 0.479, 0.7665], ["Si", 0.3944, 0.9513, 0.5935], ["Si", 0.7317, 0.5727, 0.9019], ["O", 0.8547, 0.6316, 0.8868], ["O", 0.1242, 0.8941, 0.6591], ["O", 0.2444, 0.9606, 0.9067], ["O", 0.2126, 0.4774, 0.5001], ["O", 0.3071, 0.783, 0.6733], ["Si", 0.8234, 0.4176, 0.6352], ["Si", 0.5467, 0.7498, 0.5851], ["Ti", 0.7485, 0.1737, 0.8508], ["O", 0.8859, 0.2568, 0.8582], ["O", 0.741, 0.5271, 0.65], ["Si", 0.4234, 0.463, 0.8719], ["O", 0.4012, 0.5852, 0.8946], ["O", 0.1539, 0.5582, 0.9889], ["O", 0.2687, 0.5428, 0.809], ["O", 0.9928, 0.031, 0.6076], ["O", 0.7759, 0.0519, 0.8155], ["O", 0.32, 0.288, 0.6094], ["O", 0.7201, 0.8341, 0.7826], ["O", 0.4134, 0.9843, 0.6409], ["O", 0.2504, 0.3539, 0.7811], ["O", 0.1864, 0.8539, 0.8356], ["Si", 0.6097, 0.3926, 0.8555], ["Ti", 0.1756, 0.7322, 0.6507], ["O", 0.1383, 0.7495, 0.7624], ["O", 0.649, 0.2821, 0.8281], ["Si", 0.5932, 0.1, 0.9354], ["O", 0.7977, 0.0073, 0.6564], ["O", 0.8664, 0.9056, 0.723], ["O", 0.8441, 0.618, 0.755], ["O", 0.1348, 0.4221, 0.9232], ["O", 0.7616, 0.2889, 0.4676], ["O", 0.1472, 0.6565, 0.4414], ["O", 0.5164, 0.3711, 0.8933], ["O", 0.1881, 0.9569, 0.518], ["O", 0.5879, 0.7066, 0.5415], ["O", 0.1899, 0.2427, 0.4828], ["Ti", 0.0652, 0.5316, 0.5994], ["Si", 0.4557, 0.9091, 0.8392], ["O", 0.4717, 0.0322, 0.9219], ["Ti", 0.455, 0.3253, 0.6364], ["O", 0.3179, 0.002, 0.7213], ["O", 0.7558, 0.1387, 0.5809], ["O", 0.1312, 0.4192, 0.5748], ["O", 0.3037, 0.389, 0.8634], ["O", 0.6432, 0.7246, 0.6192], ["O", 0.0495, 0.5285, 0.7539], ["O", 0.3289, 0.8631, 0.4417], ["O", 0.4402, 0.4829, 0.6315], ["Ti", 0.5049, 0.2972, 0.738], ["O", 0.9843, 0.7491, 0.821], ["Ti", 0.92, 0.7684, 0.8715], ["Si", 0.9065, 0.5001, 0.5148], ["Si", 0.9124, 0.4918, 0.7597], ["O", 0.1114, 0.2239, 0.969], ["O", 0.364, 0.8921, 0.9901], ["Si", 0.1408, 0.9322, 0.875], ["O", 0.035, 0.8592, 0.8951], ["O", 0.9613, 0.0536, 0.5114], ["O", 0.0924, 0.0558, 0.8547], ["Si", 0.0897, 0.8247, 0.8006], ["Ti", 0.1135, 0.0906, 0.5015], ["O", 0.385, 0.0311, 0.8519], ["O", 0.007, 0.8065, 0.5319], ["Ti", 0.6129, 0.7795, 0.4925], ["O", 0.5118, 0.4774, 0.8323], ["Ti", 0.1372, 0.3518, 0.521], ["O", 0.9419, 0.5769, 0.5575], ["O", 0.945, 0.5713, 0.4762], ["O", 0.801, 0.3032, 0.6634], ["O", 0.44, 0.7977, 0.8686], ["Ti", 0.7935, 0.7679, 0.7403], ["O", 0.0426, 0.9552, 0.7856], ["O", 0.0886, 0.3778, 0.8395], ["O", 0.1958, 0.0904, 0.6409], ["O", 0.7308, 0.5407, 0.9484], ["O", 0.7196, 0.7261, 0.6936], ["O", 0.5817, 0.2674, 0.6107], ["Si", 0.2186, 0.4123, 0.8255], ["Si", 0.1353, 0.6288, 0.7363], ["O", 0.6225, 0.6676, 0.4497], ["O", 0.8185, 0.1486, 0.7217], ["Ti", 0.9063, 0.9017, 0.5002], ["Si", 0.3622, 0.5658, 0.6024], ["Si", 0.7239, 0.9199, 0.8225], ["O", 0.8295, 0.8791, 0.5744], ["O", 0.8778, 0.8778, 0.9801], ["Si", 0.6823, 0.3727, 0.4963], ["O", 0.7839, 0.3703, 0.5914], ["O", 0.2715, 0.8742, 0.5899], ["Si", 0.8666, 0.0307, 0.6994], ["Si", 0.3102, 0.5747, 0.5141], ["O", 0.8986, 0.4163, 0.8006], ["O", 0.7994, 0.8606, 0.8582], ["O", 0.3375, 0.3576, 0.9785], ["O", 0.4093, 0.6027, 0.4823], ["O", 0.7674, 0.4767, 0.5151], ["Ti", 0.3581, 0.0459, 0.7732], ["Ti", 0.2201, 0.2977, 0.9405], ["O", 0.0013, 0.0681, 0.6869], ["O", 0.6233, 0.6581, 0.8878], ["Si", 0.4908, 0.6986, 0.9004], ["O", 0.2619, 0.5634, 0.7315], ["O", 0.4944, 0.7353, 0.9461], ["O", 0.0103, 0.1971, 0.7966], ["Si", 0.791, 0.2874, 0.7119], ["O", 0.9474, 0.8916, 0.4502], ["Si", 0.7404, 0.6709, 0.6493], ["Si", 0.9698, 0.3117, 0.8239], ["Si", 0.07, 0.0233, 0.648], ["O", 0.4454, 0.4408, 0.7527], ["O", 0.6742, 0.0108, 0.9587], ["Ti", 0.0433, 0.5206, 0.9559], ["Ti", 0.8307, 0.0161, 0.6034], ["Si", 0.6906, 0.267, 0.5789], ["O", 0.1106, 0.0829, 0.4444], ["O", 0.1454, 0.1922, 0.5516], ["O", 0.2194, 0.1012, 0.7898], ["O", 0.3666, 0.0748, 0.5708], ["O", 0.6712, 0.1396, 0.8953], ["O", 0.3578, 0.5182, 0.5568], ["Si", 0.3495, 0.0577, 0.8993], ["O", 0.6612, 0.3123, 0.7295], ["Ti", 0.1716, 0.8226, 0.5472]]}, "definitions": "The barrier for holes is the channel's valence edge less the insulator's, and that for electrons is the insulator's conduction edge less the channel's. By our own rule, the glass's valence edge passes over one filled level for every 20 anions, which in oxides usually puts it 0.2 to 0.7 eV under the highest, and with nitrogen can put it further. Its conduction edge passes over up to as many empty levels that are spread over fewer than ten atoms.", "notes_on_the_results": {"why_null": "Most of this design's stacks have no gap, so charge can cross their interfaces and pin the line-up. The mean barriers are left null, as are those of each stack with no gap."}, "run_times": ["r²SCAN and HSE06 on the channel's crystal in our DFT code (8 atoms): 41 s on 16 vCPUs (AMD EPYC).", "melt, quench and vibrations of the glass with PET-MAD, 6 runs (111 atoms): 844 to 1,694 s each on 4 vCPUs (AMD EPYC, Intel Xeon).", "r²SCAN relaxation of the glass in our DFT code, 6 runs (111 atoms): 128 to 650 s each on 16 vCPUs (AMD EPYC).", "levels of the glass in our DFT code, once with HSE06 and twice with dielectric-dependent PBE0, 6 runs (111 atoms): 292 to 588 s each on 16 vCPUs (AMD EPYC, Intel Xeon).", "melt and quench of the insulator on the channel with PET-MAD, 10 runs (241 atoms): 1,156 to 1,489 s each on 16 vCPUs (AMD EPYC).", "r²SCAN relaxation of the stack in our DFT code, 10 runs (241 atoms): 225 to 850 s each on 16 vCPUs (Intel Xeon)."]}